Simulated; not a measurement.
{"formula": "BaSi4O9", "space_group": "P321", "property": "point defect", "of": {"defect": "La on Ba's site"}, "method": {"name": "r²SCAN supercell at one k-point, searched from several starting structures in PBEsol, relaxed in VASP, given its energies by single points in our DFT code, corrected for its size, and set against HSE06's band edges", "program": "VASP 6.6.1 for the supercells' structures, with our DFT code for their energies, our DFT code for the band edges and the permittivity, and pydefect 0.10.1 for the correction", "known_error": "Twenty donors' levels were 0.15 eV from measured ones on average, but the seven deeper than 0.1 eV were 0.4 off and the worst 1.4; formation energies were 0.5 eV off for Schottky and Frenkel pairs, nearly all in halides, and a like calculation of neutral oxygen vacancies was 0.8 eV off. All those tests but the oxygen vacancies' had VASP's energies for the supercells, and not our DFT code's. The cells weren't relaxed again in our DFT code, which would usually change the energies only slightly."}, "notes": ["Charges from +1 to −3 were calculated, in a supercell of 126 atoms whose images lie 11.3 Å apart. There, at one mean-value k-point, away from Γ, VASP relaxed 20 defect structures with PBEsol, and then, with r²SCAN, the best at each charge that the defect held. A relaxation stops, often at its first step in the second functional, once it is predicted to gain under 4 meV more in the first or 8 meV in the second, and that gain is counted. One that runs out of steps may have up to 50 meV left. The size correction (after Kumagai and Oba) uses a static permittivity of 8.3 to 9.2 by axis.", "The remaining notes are on the crystal's structure and ground state.", "The measured crystal that matches it was made under high pressure, and may be only metastable at normal pressure.", "A real form can lie above another if it is made at high pressure or temperature. DFT can also misrank two forms, as r²SCAN puts rutile above anatase, and hcp Co above bcc.", "The gap in r²SCAN is typically 20 to 30% too narrow, by our tests."], "caution": "Some of these results are doubtful; see the notes after them.", "values": {"host_band_gap_eV": 6.45, "stable_charges": [1, 0], "further_charges_may_be_stable": true, "transition_levels": [{"charges": "+1/0", "above_valence_band_eV": null, "below_conduction_band_eV": null}], "formation_energy_with_fermi_level_at_valence_band_top_eV": {"+1": -2.71, "0": null, "-1": 9.0}, "formation_energy_with_fermi_level_in_mid_gap_eV": 0.52, "growth_for_these_energies": {"favours_the_defect": "most", "chemical_potentials_from_elements_at_0_K_eV": {"La": -3.33, "Ba": -2.74}, "in_equilibrium_with": ["the phases into which the crystal would decompose, in its place", "elemental Si", "solid SiO₂ from the Materials Project", "solid BaSi₂O₅ from the Materials Project", "solid La₂Si₂O₇ from the Materials Project"]}, "unpaired_electrons": {"+1": 0, "0": 1}}, "structure": {"cell": {"a": 11.266, "c": 4.487}, "sites": [["Ba", "3e", 0.3343, 0, 0], ["Si", "1a", 0, 0, 0], ["Si", "2d", "1/3", "2/3", 0.9032], ["Si", "3f", 0.8188, 0, 0.5], ["Si", "6g", 0.1477, 0.6649, 0.4125], ["O", "3f", 0.5289, 0, 0.5], ["O", "6g", 0.0713, 0.1491, 0.7657], ["O", "6g", 0.1114, 0.7863, 0.33], ["O", "6g", 0.186, 0.6018, 0.1308], ["O", "6g", 0.2586, 0.7406, 0.6759]], "relaxed_in": "r²SCAN", "starting_structure": "a measured one from the Crystallography Open Database"}, "ground_state": {"method": "r²SCAN", "program": "our DFT code", "energy_above_hull_meV_per_atom": 30, "magnetic_order": "none"}, "notes_on_the_results": {"notes": ["Aligned by the mean electrostatic potential, HSE06's valence-band top lies 0.86 eV below r²SCAN's, and its conduction-band bottom 0.31 eV above r²SCAN's, whose gap is 5.29 eV with the supercell's settings. Unless it is said below, a deep level stays put while those edges move, so its depth changes by that edge's shift.", "The formation energies and levels are from single points in our DFT code with r²SCAN, at the same k-point, on the structures that VASP relaxed: the perfect cell's and the defect's at charges of +1, 0 and −1. The elements' energies are our DFT code's too, as the chemical potentials are. The structures, the spins, the orbitals that decide which states count and the relaxation that follows a capture are VASP's. So are r²SCAN's own gap and band edges above.", "It isn't known whether the defect can turn negative.", "At a charge of +1, it has 10 O at 2.63 to 3.13 Å, where Ba had 10 O at 2.74 to 3.14 Å. At a charge of 0, with one unpaired electron and 82% of the atoms' spin on one La, it has 10 O at 2.66 to 3.22 Å, where Ba had 10 O at 2.74 to 3.14 Å.", "These energies put the crystal 30 meV per atom above its competing phases of other formulas, which is within the functional's error, so it is taken as level with them, which narrows the chemical potentials' range or fixes them.", "The following capture's numbers are only for information, and aren't settled, since the energy of one of its two charges isn't. At a charge of 0 the defect can capture a hole from the valence-band top, which frees 4.94 eV. The atoms then move, by 2.7 amu^½ Å in mass-weighted distance, and give 0.70 eV to phonons, so the emission peaks at 4.24 eV. Of that relaxation, 0.35 eV is the correction for the cell's size, mostly for the ions' polarisation beyond it. The motion and its forces are only those within the cell. By the forces that set off that motion, the phonons' mean energy is 75 meV, and so the Huang–Rhys factor is 9.3. That makes the band 0.54 eV wide at half its height in the cold, and 0.57 eV at 300 K. The two states' parabolas cross 6.4 eV up, which is the classical barrier to capture without light. Any error in HSE06's gap passes into these energies.", "Where La has a partly filled d or f shell, its levels are less sure, since r²SCAN misplaces such a shell. At a charge of −1 the extra electrons spread widely from each of the search's usual starting structures that settled in PBEsol, whose conduction band lies too low. So four distorted starting structures were relaxed again at a k-point where that band lies 0.54 eV higher. None gave a settled structure with those electrons localised in the gap. A DX centre isn't ruled out.", "At a charge of 0 the electron settles on La, whose empty 4f levels r²SCAN puts too low, so that charge's energy and levels aren't settled.", "These numbers aren't settled, and are only for information. With the Fermi level at the valence-band top, the formation energy came out at 2.24 eV at a charge of 0. Counted from the valence-band top, the runs put the level (+1/0) at 4.94 eV.", "O₂ is taken as no richer than at 1000 K and 1 bar, and all else is at 0 K. With the Fermi level less than 2.71 eV above the valence-band top its energy is below zero, so it would form until it had pushed the Fermi level back.", "At a charge of −1, where it isn't stable, the last carriers may be the band's own, which only so small a cell holds near the defect. Only the nearest neighbours are listed, so longer bonds may be left out. HSE06 often makes so wide a gap too narrow, by a few tenths of an eV or, in the widest, by over 2 eV, so levels may lie further from one edge or both than is given, and one just inside the true gap may be missed. The edges' error also passes into the formation energies of charged states, and of those with a shallow or localised carrier.", "Since r²SCAN puts La's 4f levels too low, the charge of 0 may not be stable at all.", "The remaining notes are on the crystal's structure and ground state.", "The crystal's relaxation began in space group P3 with 42 atoms in the primitive cell, and ended within 0.03 Å of the higher symmetry of space group P321.", "Another structure of this formula, one from the Materials Project in space group P-6c2, lies 21 meV per atom below the crystal."]}, "run_times": {"this_property": ["Our DFT code, r²SCAN single point, 5 runs: from 67 s (42 atoms, 20 k-points) to 3.9 min (126 atoms, 1 k-point, spin-polarised, charged cell) on 4 vCPUs, summing to 10 min.", "Our DFT code, HSE06 single point with band energies (42 atoms, 20 k-points, bands at 1 k-point): 3.0 min on 16 vCPUs (AMD EPYC).", "Our DFT code, r²SCAN single point with band energies (42 atoms, 45 k-points, bands at 4 k-points): 14 s on 16 vCPUs (AMD EPYC).", "Our DFT code, r²SCAN DFPT Γ-point phonons, permittivity and Born charges with their ground state (42 atoms, 20 k-points, further k-points of its own for the field's response): 2.5 min on 16 vCPUs (AMD EPYC).", "pydefect, finite-size charge corrections, 22 runs: 2 to 4 s each on 4 vCPUs, summing to 60 s.", "Its runs, timed or not, include those on the perfect crystal, and any on an element, but not those behind its hull of competing phases."]}}